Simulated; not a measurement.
{"formula": "ZrTaRu2", "space_group": "P4/mmm", "property": "Mössbauer parameters", "of": {"nucleus": "99Ru"}, "method": {"name": "r²SCAN", "program": "dft", "known_error": "In our tests its isomer shifts missed 11 measured ones by 0.06 mm/s on average, of a range of 1.9."}, "notes": ["The parameters are for atoms at rest. Velocities are for the γ ray of 89.4 keV. The coupling is eQVzz, for the excited level's tabulated quadrupole moment Q of +231 mb (Stone, IAEA, INDC(NDS)-0833, 2021).", "The hyperfine field rests on the calculated magnetic order, leaves out its orbital and dipolar parts, which can be as large, and isn't given as a value. In our tests on two oxides, with parallel spins, it was 0.9 and 2.9 times the measured one.", "The isomer shift is against Ru metal, from the density at the nucleus by a straight line that is fitted to the measured shifts of 11 sites. Four of those are complex ions, which we calculated in salts of our own choice. We haven't compared this nucleus's calculated couplings with measured ones.", "Spin–orbit coupling is left out, which can move the gradients at and beside Ta. In our tests it moved some heavy elements' by next to nothing, and Bi's in Bi₂Se₃ by over half.", "The gradients are those of the magnetic state, whose order, uneven filling of the orbitals or slight distortion can give a site a gradient or an asymmetry that the structure's symmetry forbids."], "caution": "The crystal's structure or ground state is in some doubt; see the notes after the results.", "values": {"sites": {"Ru": {"isomer_shift_mm_per_s": -0.04, "quadrupole_coupling_mm_per_s": 0.24, "Vzz_1e21_V_per_m2": 3.08, "asymmetry": 0.4, "Vzz_axis": "at right angles to c", "contact_hyperfine_field_T": null}}}, "structure": {"cell": {"a": 4.554, "c": 3.171}, "sites": [["Zr", "1a", 0, 0, 0], ["Ta", "1c", 0.5, 0.5, 0], ["Ru", "2e", 0, 0.5, 0.5]], "relaxed_in": "r²SCAN", "starting_structure": "a calculated one from the Alexandria database"}, "ground_state": {"method": "r²SCAN", "program": "dft", "energy_above_hull_meV_per_atom": 59, "magnetic_order": "ferromagnetic", "kind_of_order_is_decided_in_this_method": false}, "notes_on_the_results": {"notes": ["At Ru the calculation gives a contact hyperfine field of +0.5 T, counted as positive along the crystal's net spin moment.", "By Löwdin's projections, Ru's d orbitals hold 7.38 electrons, and dxy + dx²−y² − (dxz + dyz)/2 − dz² is −0.08, with z along the axis of Vzz. These counts move charge from anions to cations, so they compare only between sites with like neighbours, and to about 0.03 electron. A positive imbalance makes Vzz more positive, but uneven p orbitals, which aren't counted, often outweigh it.", "The remaining notes are on the crystal's structure and ground state.", "The magnetic order is undecided, since the lowest states are too close to rank with confidence. DFT often gives a metal weak moments that the real one lacks, so this one's may not be real."]}, "run_times": {"this_property": ["r²SCAN single point with electric field gradients, 2 runs (4 atoms, spin-polarised): 56 s (5,746 k-points) and 2.0 min (15,876 k-points) on 16 vCPUs (Intel Xeon).", "r²SCAN single point (4 atoms, 3,146 k-points, spin-polarised): 51 s on 4 vCPUs (AMD EPYC).", "Together these used 50 vCPU-minutes."]}}